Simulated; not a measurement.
{"formula": "Ta3Cr3C", "space_group": "Fd-3m", "property": "a calculation that gave no result", "of": {"calculation": "the Boltzmann equation for a metal", "settings": {"spin-orbit": true, "functional": "PBEsol"}}, "method": {"name": "An attempt at harmonic phonons and their coupling to the electrons by linear response in PBEsol, with spin–orbit coupling, and then at the Boltzmann equation", "program": "dft"}, "notes": ["The remaining notes are on the crystal's structure and ground state.", "r²SCAN puts the magnetic metals Cr, Fe and Co too low in energy beside many of their compounds, so one that has been made can seem unstable, most of all where that element is among its competing phases."], "structure": {"origin_choice": 2, "cell": {"a": 11.453}, "sites": [["Ta", "48f", 0.4326, 0.125, 0.125], ["Cr", "16c", 0, 0, 0], ["Cr", "32e", 0.2038, 0.2038, 0.2038], ["C", "16d", 0.5, 0.5, 0.5]], "relaxed_in": "r²SCAN", "starting_structure": "a guess, made by putting other elements into a known structure and scaling its cell"}, "ground_state": {"method": "r²SCAN", "program": "dft", "energy_above_hull_meV_per_atom": 92, "magnetic_order": "none"}, "notes_on_the_results": {"notes": ["It was stopped before it finished."]}, "run_times": {"this_calculation": ["PBEsol single point, 2 runs (28 atoms): 13 s (3×3×3 k-mesh) and 35 s (6×6×6 k-mesh) on 4 vCPUs (Intel Xeon).", "PBEsol relaxation (28 atoms, 5×5×5 k-mesh, 5 steps): 11 s on 16 vCPUs (Intel Xeon).", "PBEsol+SOC DFPT electron–phonon coupling with its ground state, Boltzmann resistivity and Eliashberg equations, unfinished (28 atoms, 108 k-points, 4-point q-mesh): 20 h on 60 vCPUs (Intel Xeon).", "Together these used 1200 vCPU-hours."]}}